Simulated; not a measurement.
{"formula": "Ag3UI2F6", "space_group": "C2/m", "property": "relaxed structure and formation energy", "method": {"name": "r²SCAN+U (U = 1 eV on uranium)", "program": "dft", "known_error": "On oxides and halides of Ce and uranium in our tests, it missed measured formation enthalpies by 0.04 eV per atom on average."}, "notes": ["DFT took every step of the relaxation. No distortion of lower symmetry was looked for, except any that an order of spins or orbitals brings, so the crystal may be unstable against one.", "The values with spin–orbit coupling rest on a further run, with no atom moved and the spins started along c. All the others leave it out.", "The hull is built from a list of measured and predicted phases of these elements, in the same method. Most of those were relaxed by a learned potential and then loosely by DFT, which in a few left the potential's cell as it was.", "The energies of the metals with a U, and of O₂, F₂ and Cl₂, each have a shift that is fitted to measured formation enthalpies.", "In our tests on fluorides of Cr and Co, the method favoured the metal's higher valence by about 0.2 eV per metal atom, which bears on the energy above the hull.", "A label such as Ag1 counts that element's sites, in the structure's order.", "Our list of phases has no other structure of this formula, so none was compared.", "The moments on uranium are the spins alone, without the orbital moment, which opposes the spin and is usually as large or larger. The real moments on uranium, and their order, may be quite different, or they may vanish.", "Uranium has no stable isotope, so this crystal is radioactive.", "The formation energy isn't corrected for spin–orbit coupling.", "In our tests on UO₂, CeO₂ and CeF₃, the gap in r²SCAN+U was about 1 to 3 eV too narrow (against the measured gaps in Chen and Kaltsoyannis, J. Phys. Chem. C 126, 11426, 2022; Lukens et al., Chemical Science, 2023; and Itoh et al., Journal of Luminescence, 2009).", "With spin–orbit coupling a gap in r²SCAN+U is usually too narrow, so it needn't be nearer the real one than the gap without.", "r²SCAN+U can choose the wrong magnetic order, or give one to a crystal that really has none."], "caution": "Some of these results are doubtful; see the notes after them.", "structure": {"cell": {"a": 14.505, "b": 7.471, "c": 4.937, "beta": 92.26}, "sites": [["Ag", "2a", 0, 0, 0], ["Ag", "4f", 0.25, 0.25, 0.5], ["U", "2d", 0, 0.5, 0.5], ["I", "4i", 0.1859, 0, 0.1445], ["F", "4i", 0.3782, 0, 0.7094], ["F", "8j", 0.0566, 0.2988, 0.7469]], "relaxed_in": "r²SCAN+U (U = 1 eV on uranium)", "before_relaxation": {"source": "a calculated one from the Alexandria database", "space_group": "C2/m", "cell": {"a": 14.921, "b": 7.67, "c": 5.189, "beta": 97.7}, "sites": [["Ag", "2a", 0, 0, 0], ["Ag", "4f", 0.25, 0.25, 0.5], ["U", "2d", 0, 0.5, 0.5], ["I", "4i", 0.1842, 0, 0.1562], ["F", "4i", 0.3839, 0, 0.6875], ["F", "8j", 0.0585, 0.3033, 0.7457]]}}, "values": {"formation_energy_eV_per_atom": -2.175, "energy_above_hull_meV_per_atom": 16, "band_gap_eV": 2.05, "gap_is_direct": false, "least_direct_gap_eV": 2.07, "density_g_per_cm3": 5.77, "volume_Å3_per_atom": 22.27, "magnetic_order": "ferromagnetic", "kind_of_order_is_decided_in_this_method": false, "net_moment_μB_per_formula_unit": 1.0, "band_gap_with_spin_orbit_eV": 1.79, "dimensions_of_bonding": 3, "is_polar": false, "nearest_neighbours_Å": {"U–F": 2.08, "Ag–F": 2.7, "Ag–I": 2.7}, "neighbours": {"Ag1": "4 F at 2.70 Å and 2 I at 2.76 Å", "Ag2": "2 I at 2.70 Å and 2 F at 2.80 Å [AgI₂F₂, flat, with angles of 89, 91 and 180°; 2 more F at 3.12 Å]", "U": "6 F at 2.08 Å [UF₆ octahedron]", "I": "3 Ag (2 at 2.70 and 1 at 2.76 Å)", "F1": "1 U at 2.08 Å and 2 Ag at 2.80 Å", "F2": "1 U at 2.08 Å and 1 Ag at 2.70 Å"}, "shortest_distances_of_other_pairs_Å": {"Ag–Ag": 3.74}, "lowest_mixture_of_other_formulas": [{"formula": "AgUF6", "space_group": "P4_2/mcm", "share_of_atoms": 0.667, "formation_energy_eV_per_atom": -3.132, "structure_is_from": "the Materials Project"}, {"formula": "AgI", "space_group": "P6_3mc", "share_of_atoms": 0.333, "formation_energy_eV_per_atom": -0.311, "structure_is_from": "the Materials Project"}], "energy_above_that_mixture_meV_per_atom": 16}, "notes_on_the_results": {"notes": ["The lowest orders that were compared lie within 1 meV per magnetic atom of each other, so in this method the crystal would order only below about 10 K, if at all, unless other pairs of spins couple more strongly.", "Through its 2 I and 4 F, Ag1 shares corners with 4 Ag (Ag–I–Ag 118°) and 4 U. Through its 2 I and 2 F, Ag2 shares edges with 2 Ag, and corners with 2 Ag (Ag–I–Ag 118°) and 2 U. Through its 6 F, U shares corners with 8 Ag.", "Started from a learned potential's guess instead, DFT relaxes the crystal into another form, which isn't clearly lower.", "The formation energy is relative to fcc Ag, uranium's fitted energy, solid I₂ and F₂'s fitted energy.", "The magnetic order is undecided, since the lowest states are too close to rank with confidence.", "Occupations of the f shells' natural orbitals, out of 1 for each spin, with U = 1 eV on uranium: U, majority 0.99, 0.21, 0.20 × 2, 0.08, 0.07 × 2 and minority 0.16, 0.15 × 2, 0.07 × 3, 0.00. These 5f orbitals are found without spin–orbit coupling, which would mix them, so the real states are combinations of them.", "The electrons with a U may settle in several states, and this is the lowest that a search found in this cell.", "The band gap is indirect, from the zone-boundary point k = (1, 0, −0.5) to the zone-boundary point k = (0.5, 0.5, 0). Both edges of the gap belong to the majority spin. The least direct gap within one spin lies at Γ. Here k is in the reciprocal axes of the conventional cell."]}, "run_times": {"relaxation_and_ground_state": ["The learned potential PET-OMat, first guess at the structure, which DFT may not use (12 atoms): 9 s on 4 vCPUs (AMD EPYC).", "r²SCAN+U single point, 26 runs: from 14 s (12 atoms, 24 k-points, light settings) to 96 s (24 atoms, 12 k-points, spin-polarised, light settings) on 4 vCPUs (Intel Xeon), summing to 14 min.", "r²SCAN+U single point, 9 runs (24 atoms, spin-polarised, light settings): from 16 s to 40 s (both of those: 15 k-points) on 16 vCPUs (Intel Xeon), summing to 4.0 min.", "r²SCAN+U search for the lowest filling of the orbitals, 4 runs (12 atoms, 9 k-points, spin-polarised, light settings): 10 to 66 s each on 4 vCPUs (Intel Xeon), summing to 2.4 min.", "r²SCAN+U relaxation, 12 runs (spin-polarised): from 18 s (12 atoms, 24 k-points, 2 steps) to 5.8 min (24 atoms, 20 k-points, 14 steps) on 16 vCPUs (Intel Xeon), summing to 18 min.", "r²SCAN+U single point with band energies, 2 runs (12 atoms, 144 k-points, spin-polarised): 35 s (bands at 32 k-points) and 48 s (bands at 61 k-points) on 16 vCPUs (Intel Xeon).", "r²SCAN+U single point with band energies (12 atoms, 24 k-points, bands at 12 k-points, spin-polarised): 30 s on 4 vCPUs (Intel Xeon).", "r²SCAN+U+SOC single point with band energies, 2 runs (12 atoms, 24 k-points): 42 s (bands at 12 k-points) and 7.5 min (with a search for the band edges over many further k-points) on 16 vCPUs (Intel Xeon).", "Together these used 9.7 vCPU-hours."]}}